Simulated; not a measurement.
{"formula": "W4Mo5", "space_group": "I4/mmm", "property": "surface energy and work function", "of": {"face": "(1 1 0)", "termination": "WMo2, with W2Mo at 2.23 Å beneath it as cut"}, "method": {"name": "r²SCAN on a slab", "program": "dft", "known_error": "In our r²SCAN tests, work functions were 0.2 eV too low on average and up to 0.7 (37 faces of 16 crystals), and five elements' mean surface energies within 21% of measurement; compounds' are untested."}, "notes": ["The surface stress is rough: in our test on one face of a metal, it went from 0.8 to 1.9 N/m with the mesh and the thickness.", "The cut breaks 28.4 Mo–Mo (2.73 to 3.16 Å), 18.9 W–Mo (3.16 Å) and 9.5 W–W (2.73 Å) bonds per nm², for the two new faces together.", "The slab is bare and stoichiometric. A learned potential (PET-OMat) chose its cut and starting positions, from which r²SCAN relaxed it. A reconstruction may have been missed, and no other thickness was tried.", "The values leave out spin–orbit coupling."], "values": {"surface_energy_J_per_m2": 3.19, "work_function_eV": 4.66, "tensile_surface_stress_averaged_over_directions_N_per_m": 3.5, "outer_atoms_move_out_from_slab_middle_A": {"W": -0.09, "Mo": -0.08}}, "structure": {"cell": {"a": 9.476, "c": 3.157}, "sites": [["W", "8h", 0.3333, 0.3333, 0], ["Mo", "2a", 0, 0, 0], ["Mo", "8i", 0.3333, 0, 0]], "relaxed_in": "r²SCAN", "starting_structure": "a calculated one from the Alexandria database", "slab": {"atoms": 18, "thickness_A": 13.4, "surface_cell": {"a": 3.16, "b": 6.88, "gamma": 76.7}}}, "ground_state": {"method": "r²SCAN", "program": "dft", "energy_above_hull_meV_per_atom": 10, "magnetic_order": "none"}, "run_times": {"this_property": ["The learned potential PET-OMat, first guess at the structure, which DFT may not use (9 atoms): 7 s on 4 vCPUs (AMD EPYC).", "The learned potential PET-OMat, screening and relaxations of candidate slabs, 3 runs (at most 112 atoms): from 69 s (1 face) to 2.9 min (11 faces) on 16 vCPUs (AMD EPYC), summing to 5.2 min.", "r²SCAN relaxation in a fixed cell (18 atoms, 72 k-points, cell with vacuum, 6 steps): 2.3 min on 4 vCPUs (Intel Xeon Platinum 8259CL).", "r²SCAN single point, 3 runs: from 66 s (9 atoms, 1,440 k-points) to 91 s (18 atoms, 144 k-points, cell with vacuum) on 4 vCPUs (Intel Xeon 6975P-C), summing to 4.0 min.", "r²SCAN relaxation in a fixed cell, 3 runs (cell with vacuum): from 77 s (27 atoms, 48 k-points, 7 steps) to 2.2 min (54 atoms, 24 k-points, 6 steps) on 16 vCPUs (Intel Xeon), summing to 5.5 min.", "r²SCAN single point, 4 runs: from 45 s (27 atoms, 108 k-points, cell with vacuum) to 2.8 min (36 atoms, 72 k-points, cell with vacuum) on 16 vCPUs, summing to 6.9 min.", "r²SCAN single point (9 atoms, 1,512 k-points): 71 s on 4 vCPUs (AMD EPYC).", "Together these used 5.2 vCPU-hours.", "These runs were for 4 cuts of its faces together."]}}